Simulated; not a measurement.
{"formula": "TaNb2Mo3", "space_group": "P4/mmm", "property": "Bader charges", "method": {"name": "r²SCAN, with Bader's analysis of the density", "program": "our DFT code", "known_error": "In our tests on over 100 crystals, our DFT code's and VASP's mean charges of an element differed by 0.01 e in the median, and by about 0.3 e at most, in perchlorates, where our DFT code's match a calculation with all the electrons."}, "notes": ["A Bader charge is not an oxidation state: in a salt it's usually smaller, and in an alloy it also counts how the atoms share the space.", "Our own script averages the atoms' charges, and gives any maximum of the density on a bond between two like atoms of a non-metal or metalloid to those atoms.", "Electrons between the atoms, as in an electride, count as an atom's unless the density has a maximum there.", "The values leave out spin–orbit coupling."], "structure": {"cell": {"a": 3.217, "c": 9.659}, "sites": [["Ta", "1a", 0, 0, 0], ["Nb", "2g", 0, 0, 0.3331], ["Mo", "1d", 0.5, 0.5, 0.5], ["Mo", "2h", 0.5, 0.5, 0.1669]], "relaxed_in": "r²SCAN", "starting_structure": "a calculated one from the Open Quantum Materials Database"}, "values": {"mean_charges_e": {"Ta": 0.55, "Nb": 0.58, "Mo": -0.57}, "mean_basin_volumes_Å3": {"Ta": 15.6, "Nb": 15.0, "Mo": 18.1}}, "ground_state": {"method": "r²SCAN", "program": "our DFT code", "energy_above_hull_meV_per_atom": 2, "magnetic_order": "none"}, "run_times": {"this_property": ["Our DFT code, r²SCAN single point with Bader charges (6 atoms, 864 k-points): 17 s on 4 vCPUs (AMD EPYC)."]}}